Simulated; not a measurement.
{"formula": "TaMn2", "space_group": "Cmcm", "property": "relaxed structure and ground state", "method": {"name": "PBE0", "program": "dft", "in_general": "The crystal is relaxed with density functional theory in a plane-wave PAW code, using PBE0, a hybrid functional with a quarter of exact exchange, with spin. DFT starts from a learned potential's guess (PET-MAD or PET-OMat) where that lies near the starting structure, and from the starting structure too where the guess goes far. A few collinear magnetic orders are tried wherever a moment survives, and the relaxation keeps the starting symmetry unless such an order lowers it. All this is at 0 K, for perfectly ordered crystals, without zero-point energy, spin–orbit coupling, a Hubbard U or long-range dispersion forces. Here r²SCAN relaxes each crystal first and searches its magnetic orders. PBE0 then relaxes it again on a coarser k-mesh, and its energy is corrected to the usual mesh by the change that r²SCAN shows between the two. In HSE06, where we tested it, that leaves an error of about 2 meV per atom in an insulator, and up to 20 in a metal. Where both functionals give a crystal no moments and a gap of over 0.15 eV, and r²SCAN shows that the coarser mesh displaces its structure, that is corrected in the same way."}, "notes": ["PBE0 began from r²SCAN's result, and ran on a coarser k-mesh. Its energy is corrected to the usual mesh by the change that r²SCAN shows between the two, which in a metal leaves it uncertain by 5 to 20 meV per atom."], "caution": "Some of these results are doubtful; see the notes after them.", "structure": {"cell": {"a": 5.268, "b": 8.855, "c": 8.239}, "sites": [["Ta", "8f", 0, 0.347, 0.0723], ["Mn", "4a", 0, 0, 0], ["Mn", "4c", 0, 0.8277, 0.25], ["Mn", "8g", 0.2448, 0.591, 0.25]], "relaxed_in": "PBE0", "starting_structure": "a calculated one from the Materials Project", "before_relaxation": {"space_group": "P6_3/mmc", "cell": {"a": 4.952, "c": 7.869}, "sites": [["Ta", "4f", "1/3", "2/3", 0.0603], ["Mn", "2a", 0, 0, 0], ["Mn", "6h", 0.8301, 0.6602, 0.25]]}}, "values": {"volume_Å3_per_atom": 16.01, "density_g_per_cm3": 10.05, "formation_energy_eV_per_atom": 0.14, "band_gap_eV": 0.0, "magnetic_order": "antiferromagnetic", "net_spin_moment_μB_per_formula_unit": 0.0, "largest_atomic_spin_moment_μB": 3.89}, "notes_on_the_results": {"notes": ["Relaxed TaMn₂: space group Cmcm, 12 atoms in the primitive cell, 16.01 Å³ per atom, 10.05 g/cm³", "The crystal began in space group P6_3/mmc with 12 atoms in the primitive cell, and lost some of that symmetry.", "Neighbours: Ta has 12 Mn at 2.91 to 3.13 Å and 4 Ta (1 at 2.93, 1 at 2.96 and 2 at 3.36 Å). Mn1 has 6 Mn (2 at 2.56 and 4 at 2.59 Å) and 6 Ta (4 at 3.02 and 2 at 3.13 Å) [icosahedron]. Mn2 has 6 Mn (2 at 2.46, 2 at 2.56 and 2 at 2.69 Å) and 6 Ta (4 at 3.02 and 2 at 3.07 Å) [icosahedron]. Mn3 has 6 Mn at 2.46 to 2.69 Å and 6 Ta (2 at 2.91, 2 at 3.00 and 2 at 3.01 Å) [icosahedron].", "Formation energy: 0.140 eV per atom, from bcc Ta (space group Im-3m) and antiferromagnetic δ-Mn (space group Im-3m, not its usual form).", "Magnetism: antiferromagnetic, with no net moment. Spins are opposed in all of the Mn2–Mn3 pairs at 2.46 Å and in all of the Mn1–Mn2 pairs at 2.56 Å. The moments within atomic spheres, whose radii are about 0.4 of each atom's shortest bond and so grow with it, are Ta 0.19 and −0.11; Mn1 ±3.87; Mn2 ±3.79; Mn3 ±3.77 μB. r²SCAN searched the magnetic orders from 40 collinear starts, and its best whose large Mn spins aren't parallel was then relaxed in PBE0 too. In PBE0 that lies 403 meV per Mn below the state whose large Mn spins are parallel, give or take 30 on these k-meshes. In r²SCAN itself, the best order with opposed spins lies 90 meV per Mn below parallel spins.", "The d or f electrons can settle in several states. Started with a U on them, they end 204 meV per atom lower than from the usual start, before PBE0 moves any atom, and that state is given. The U itself isn't in the result. In a magnetic alloy or element, PBE0 has several states of the d orbitals, and one of lower symmetry may lie below this one. In our tests in HSE06 one did in four of eight such metals, by 0.04 to 0.21 eV per atom. Opposed spins can themselves lower the symmetry and reach such a state, so the difference between the two orders may be off by as much.", "r²SCAN had relaxed the crystal to 14.25 Å³ per atom.", "Band gap (PBE0): none, so it is a metal."], "on_the_method": {"caveats": ["The U itself isn't in the result. In a magnetic alloy or element, PBE0 has several states of the d orbitals, and one of lower symmetry may lie below this one. In our tests in HSE06 one did in four of eight such metals, by 0.04 to 0.21 eV per atom. Opposed spins can themselves lower the symmetry and reach such a state, so the difference between the two orders may be off by as much."]}}, "run_times": {"this_calculation": ["r²SCAN single point, 6 runs (12 atoms, spin-polarised): from 16 s (75 k-points) to 36 s (240 k-points, light settings) on 4 vCPUs (AMD EPYC), summing to 2.5 min.", "r²SCAN single point (12 atoms, 245 k-points, spin-polarised, light settings): 1.8 min on 16 vCPUs (Intel Xeon).", "r²SCAN relaxation, 7 runs (spin-polarised): from 15 s (12 atoms, 320 k-points, 8 steps) to 1.8 min (12 atoms, 320 k-points, 10 steps) on 16 vCPUs, summing to 5.0 min.", "r²SCAN single point, 22 runs (12 atoms): from 5 s (245 k-points, light settings) to 32 s (245 k-points, spin-polarised, light settings) on 4 vCPUs (AMD EPYC), summing to 6.7 min.", "r²SCAN single point, 25 runs (spin-polarised): from 9 s (12 atoms, 700 k-points) to 54 s (24 atoms, 120 k-points, light settings) on 16 vCPUs, summing to 11 min.", "PBE0 single point, 2 runs (24 atoms, 54 k-points, spin-polarised): 7.8 to 80 min each on 32 vCPUs.", "PBE0 single point, 2 runs (12 atoms, 108 k-points, spin-polarised): 14 to 16 min each on 16 vCPUs (Intel Xeon).", "PBE0 relaxation (24 atoms, 54 k-points, spin-polarised, 6 steps): 84 min on 32 vCPUs (Intel Xeon).", "PBE0 relaxation (12 atoms, 108 k-points, spin-polarised, 7 steps): 22 min on 16 vCPUs (AMD EPYC).", "Together these used 111 vCPU-hours."]}}